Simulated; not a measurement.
{"formula": "Mn(NO3)2", "space_group": "Pa-3", "property": "lattice thermal conductivity", "of": {"temperature_K": 300}, "method": {"name": "the phonons' Boltzmann equation with three-phonon, four-phonon and isotope scattering but none by spins, and wave-like tunnelling between branches, on forces from r²SCAN+U", "program": "The DFT code, phono3py 4.13 and FourPhonon 1.3, with our own scripts for the force constants", "known_error": "In our tests near 300 K, some in PBEsol, crystals that were too anharmonic for this method or had imaginary modes came out at 0.3 to 4 times the measured value."}, "notes": ["Wavevectors q are in the reciprocal axes of the conventional cell.", "The remaining notes are on the crystal's structure and ground state.", "In our tests on oxides of divalent Mn or Ni, the gap in r²SCAN with a U was mostly too narrow, by up to 1.8 eV.", "r²SCAN+U can choose the wrong magnetic order, or give one to a crystal that really has none."], "caution": "Some of these results are doubtful; see the notes after them.", "structure": {"cell": {"a": 7.664}, "sites": [["Mn", "4a", 0, 0, 0], ["N", "8c", 0.3268, 0.3268, 0.3268], ["O", "24d", 0.0534, 0.7168, 0.3172]], "relaxed_in": "r²SCAN+U (U = 1.7 eV on Mn)", "starting_structure": "a measured one from the Crystallography Open Database"}, "values": {"conductivity_W_per_m_K": null}, "ground_state": {"method": "r²SCAN+U", "program": "dft", "energy_above_hull_meV_per_atom": 0, "magnetic_order": "antiferromagnetic"}, "notes_on_the_results": {"notes": ["The conductivity isn't settled, since the calculation gives its phonons a mean width of 24.0% of their frequencies, counting none as over 100%, which is too wide for the method, whose limit is 8%. That width may be the method's error, since the crystal has stiff bonds, with phonons up to 1472 cm⁻¹, and where such bonds swing, as in a molecular ion, this method can overstate four-phonon scattering. Without four-phonon scattering, whose calculated rates are unsure once they are so high, the mean width would be 5.3%. The fitted force constants give no imaginary phonon.", "The solution itself came to 0.80 W/(m K), as a mean over directions. That and the figures below may be far off, and count as no values. In our tests, crystals that were too anharmonic mostly came out at 0.4 to 0.9 times their measured conductivities, but CuI at 4 times. The force constants were fitted to the forces in 40 randomly displaced supercells, with Born charges found by perturbation theory with PBEsol+U, on the crystal as relaxed in that, with a U of 3.9 eV on Mn.", "The forces are those of the antiferromagnetic state that was calculated, at 0 K. Its spins then have less symmetry than the crystal, so the fit averages the force constants over their domains, and misses the harmonic forces by 0.3%. Heat that the spins carry is left out, and so is their scattering of phonons. That scattering would lower the lattice's part, above all where the spins are disordered. In our test at 300 K, MnF₂, MnO and MnTe, and NiO and Fe₂O₃ with a U, came out at 0.7 to 1.4 times their measured conductivities, but Cr₂O₃ at 3.4 times.", "The heat capacity is 2.07 MJ/(m³ K). In displacements as large as classical thermal motion's, the cubic forces are 12% of the harmonic ones. The strongest bonds set that figure, which says little of a loosely held atom. Over all the modes, most of which carry little heat, the phonons' widths are on average 24.0% of their frequencies, and would be 5.3% without four-phonon scattering. Four-phonon collisions make 69% of the scattering of those that carry the heat.", "Half of the heat is carried by phonons below 50 cm⁻¹, and nine tenths below 190, in a spectrum that reaches 1472 and whose widest gap runs from 293 to 744. Half is carried by free paths of over 1.3 nm, in modes that hold 1.7% of the heat capacity. Half is carried by phonons that are faster than 2.0 km/s, and half by those that live longer than 0.64 ps. These medians follow whichever modes still carry the heat, so more scattering can raise them.", "By frequency, in steps of 25 cm⁻¹ from zero, the shares of the heat are 14, 36, 20, 8, 6, 2, 2, 4, 3 and 3%, with 3% above 250. By branch, counted from the lowest at each wavevector, the first 6 carry 15, 17, 15, 2, 5 and 11%, and the other 102 together 35%.", "These are the 8 modes with the largest shares of the heat on this mesh of 125 wavevectors, each with its number of equivalent wavevectors, its frequency, speed and lifetime, and their joint share: branch 3 at q = (1/5, 0, 0), ×6, 33 cm⁻¹, 3.8 km/s, 1.7 ps, 9.9%; branch 2 at q = (1/5, 0, 0), ×6, 22 cm⁻¹, 2.4 km/s, 2.5 ps, 6.4%; branch 6 at q = (1/5, 1/5, 1/5), ×8, 64 cm⁻¹, 3.2 km/s, 1.2 ps, 5.6%; branch 2 at q = (1/5, 1/5, 0), ×12, 30 cm⁻¹, 2.2 km/s, 1.6 ps, 5.6%; branch 1 at q = (1/5, 0, 0), ×6, 21 cm⁻¹, 2.1 km/s, 2.2 ps, 4.3%; branch 3 at q = (1/5, 1/5, 0), ×12, 50 cm⁻¹, 3.3 km/s, 0.47 ps, 3.6%; branch 1 at q = (2/5, 0, 1/5), ×12, 34 cm⁻¹, 2.5 km/s, 0.88 ps, 3.2%; branch 1 at q = (2/5, 1/5, 1/5), ×24, 36 cm⁻¹, 2.1 km/s, 0.64 ps, 3.0%. The modes nearest Γ also stand for the longer waves that the mesh misses, so their shares, and those of the lowest frequencies, depend on the mesh. The four-phonon rates are sampled at random, so the lifetime and share of a mode that is scattered mostly that way can be far off.", "It would be 76% higher without four-phonon scattering, the same with one isotope of each element, and the same by relaxation times. Tunnelling between modes gives 76% of it, or 0.60 W/(m K), which is left out of the shares of the heat above. Our own correction for the longest sound waves, which phono3py's mesh samples poorly, gives 4% of the conductivity. In grains of 100 nm, whose walls scatter every phonon, it is 0.79 W/(m K), or 99% as much. Of the heat in those grains, tunnelling aside, half is carried below 51 cm⁻¹ and nine tenths below 190, and the lowest three branches carry 47%. Tunnelling isn't calculated again for the mean values without four-phonon scattering, with one isotope of each element and in grains, but is held at 0.60 W/(m K).", "By the fitted force constants, the lowest optical mode at Γ is 56 cm⁻¹, with 46% of its kinetic energy on O and 45% on Mn; and the lowest mode of the waves that double the cell, at R, is 37 cm⁻¹, with 62% of its kinetic energy on O, 24% on Mn and 15% on N. Under 40 cm⁻¹ the fit can be off by tens of cm⁻¹, and can hide a weak instability.", "At 300 K its phonons are strongly damped. Heat then also shifts their frequencies, which is left out, and can change the value by a third or more. The widths and the four-phonon share may be too high, and the conductivity too low, since the crystal has stiff bonds, with phonons up to 1472 cm⁻¹, and where such bonds swing, as in a molecular ion, this method can overstate four-phonon scattering.", "A separate calculation of its harmonic spectrum, by frozen waves, found no imaginary mode at its own wavevectors.", "The remaining notes are on the crystal's structure and ground state.", "Its volume ends 6% larger than in the measured structure from which it began, which is beyond the usual error."]}, "run_times": {"this_property": ["Drawing of randomly displaced supercells: 3 s on 4 vCPUs (Intel Xeon).", "r²SCAN+U single point, 41 runs (spin-polarised): from 33 s (144 atoms, 2 k-points) to 5.3 min (144 atoms, 4 k-points) on 4 vCPUs, summing to 74 min.", "r²SCAN+U single point, 2 runs (4 k-points, spin-polarised): 3 s (108 atoms) and 4 s (180 atoms) on one H100 GPU.", "r²SCAN+U single point (180 atoms, 4 k-points, spin-polarised): 53 s on 16 vCPUs (Intel Xeon).", "PBEsol+U single point (36 atoms, 3×3×3 k-mesh, spin-polarised): 8 s on 16 vCPUs (AMD EPYC).", "PBEsol+U single point (36 atoms, 5×5×5 k-mesh, spin-polarised): 80 s on 4 vCPUs (Intel Xeon 6975P-C).", "PBEsol+U relaxation (36 atoms, 3×3×3 k-mesh, spin-polarised, 4 steps): 29 s on 4 vCPUs (AMD EPYC 9R14).", "PBEsol+U single point with band energies, 2 runs (36 atoms, 5×5×5 k-mesh, spin-polarised): 43 s (bands at 10 k-points) and 1.9 min (bands at 48 k-points) on 4 vCPUs.", "PBEsol+U DFPT permittivity and Born charges with their ground state (36 atoms, 32 k-points, spin-polarised): 89 s on one H100 GPU.", "phono3py and FourPhonon, phonon Boltzmann transport with three-phonon scattering and randomly sampled four-phonon processes, after a fit of force constants to given forces (36 atoms, 125 three-phonon q-points): 2.8 min on 16 vCPUs (AMD EPYC).", "Together these used 6.2 vCPU-hours and 96 s of an H100."]}}